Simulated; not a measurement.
{"series": "Sb through sheets with O in place of one chalcogen of the upper face", "what_changes": "the sheet", "about": "These values are gathered from the members' own records, and the series may have further members that aren't given here. A pair of members is compared in the methods that have both. The methods disagree on it if two put it in opposite orders, each by more than any stated margin, and it's otherwise too close to tell if one is within that margin. Signs are counted likewise. A percentage is null where the mean size is within the margin. Agreement between methods doesn't show that they're right.", "quantities": [{"quantity": "the barrier for one neutral atom to pass through, from where it lands on the upper face (0 where it falls into the opening; a low one can hide a deep trap, as it leaves out the energy to get away), in eV", "methods_and_checks": ["Plane-wave PAW DFT in our DFT code, on a neutral, free-standing sheet. r²SCAN+rVV10 (in TaS₂ and NbS₂, rev-vdW-DF2) relaxed the minima and paths, which the learned potential PET-MAD-S 1.6 proposed, and the other functionals are single points at its structures. The barriers are unchecked, as we found no measured one for a metal's passage through a known opening. Against related measurements, mostly on supported sheets or bulk crystals, r²SCAN+rVV10 missed two of our marks. Taking a top under the free atom's energy plus 0.3 eV as passable, it gave 4 of 5 reported outcomes (3 of them inferred with DFT's help), but not the only one that was blocked, Au at bilayer silica. For K on graphene it gave a binding 46% (0.46 eV) stronger, and a height just over 7% lower, than those on graphite, against marks of 25% and 7%. It met our marks on 6 bond lengths in graphene's holes (1.2% off on average; 4 are EXAFS fits of N-doped carbon powders) and on adatoms' sites and magnetism (5 of 6 right, but not Co's site). The search can miss a lower path or minimum. A second one, with other random starts and twice the effort, moved 5 of 58 random cases' barriers by over 0.1 eV: one down by 0.4 eV (53%), and four up by 8 to 14%. Another learned potential led DFT to a barrier over 0.1 eV lower in 2 of 27 (by 4 to 5%), and to such a deeper minimum in 1 of 28 (by 7% of its binding). Cells about twice as large moved 10 barriers by 0.05 eV on average (1.5% of their mean, but 45% of the smallest), and their binding energies by up to 7%, though the cases that depend most on the k-mesh weren't among them. In 4 cases VASP, on the same structures, differed by up to 0.02 eV in the barrier (at most 8%) and up to 0.13 eV in the binding energy (29% of that one)."], "members": [{"member": "monolayer 1H-MoSe₂", "note": "In r²SCAN+rVV10 the cell's moment is 3 μB at the upper landing and 1 at the top, so the barrier assumes that the spin changes freely on the way.", "r²SCAN+rVV10": 4.55, "HSE06+rVV10": 3.99, "rev-vdW-DF2": 4.27, "RPBE": 4.59}, {"member": "monolayer 1H-MoS₂", "note": "In r²SCAN+rVV10 the cell's moment is 3 μB at the upper landing and 1 at the top, so the barrier assumes that the spin changes freely on the way.", "r²SCAN+rVV10": 6.28, "HSE06+rVV10": 5.47, "rev-vdW-DF2": 6.0, "RPBE": 6.55}, {"member": "monolayer 1H-MoTe₂", "note": "In r²SCAN+rVV10 the cell's moment is 3 μB at the upper landing and 1 at the top, so the barrier assumes that the spin changes freely on the way.", "r²SCAN+rVV10": 2.41, "HSE06+rVV10": 1.8, "rev-vdW-DF2": 2.32, "RPBE": 2.55}, {"member": "monolayer 1H-TaS₂", "rev-vdW-DF2": 4.37, "r²SCAN+rVV10": 4.53, "RPBE": 4.24}, {"member": "monolayer 1H-WSe₂", "note": "In r²SCAN+rVV10 the cell's moment is 3 μB at the upper landing and 1 at the top, so the barrier assumes that the spin changes freely on the way.", "r²SCAN+rVV10": 5.31, "HSE06+rVV10": 4.91, "rev-vdW-DF2": 5.04, "RPBE": 5.49}, {"member": "monolayer 1H-WS₂", "note": "In r²SCAN+rVV10 the cell's moment is 3 μB at the upper landing and 1 at the top, so the barrier assumes that the spin changes freely on the way.", "r²SCAN+rVV10": 7.34, "HSE06+rVV10": 6.82, "rev-vdW-DF2": 7.13, "RPBE": 7.76}], "agreement": {"margin": 0.1, "all methods": {"on_each_member's_sign": {"agree": 6, "disagree": 0}, "on_each_pair's_order": {"agree": 14, "disagree": 0, "too_close_to_tell": 1}}, "rev-vdW-DF2 against r²SCAN+rVV10": {"on_each_member's_sign": {"agree": 6, "disagree": 0}, "on_each_pair's_order": {"agree": 14, "disagree": 0, "too_close_to_tell": 1}, "mean_difference": -0.215, "mean_absolute_difference_as_percent_of_the_mean_size": 4.2, "mean_absolute_difference_in_changes_between_members_as_percent_of_their_mean_size": 4.5}, "RPBE against r²SCAN+rVV10": {"on_each_member's_sign": {"agree": 6, "disagree": 0}, "on_each_pair's_order": {"agree": 14, "disagree": 0, "too_close_to_tell": 1}, "mean_difference": 0.127, "mean_absolute_difference_as_percent_of_the_mean_size": 4.4, "mean_absolute_difference_in_changes_between_members_as_percent_of_their_mean_size": 14.0}, "HSE06+rVV10 against r²SCAN+rVV10": {"on_each_member's_sign": {"agree": 5, "disagree": 0}, "on_each_pair's_order": {"agree": 10, "disagree": 0}, "mean_difference": -0.58, "mean_absolute_difference_as_percent_of_the_mean_size": 11.2, "mean_absolute_difference_in_changes_between_members_as_percent_of_their_mean_size": 7.9}}}, {"quantity": "the atom's binding energy in the deepest minimum that was found at the opening with the sheet's atoms in their places, from the free atom (positive where it binds), in eV", "methods_and_checks": ["Plane-wave PAW DFT in our DFT code, on a neutral, free-standing sheet. r²SCAN+rVV10 (in TaS₂ and NbS₂, rev-vdW-DF2) relaxed the minima and paths, which the learned potential PET-MAD-S 1.6 proposed, and the other functionals are single points at its structures. The barriers are unchecked, as we found no measured one for a metal's passage through a known opening. Against related measurements, mostly on supported sheets or bulk crystals, r²SCAN+rVV10 missed two of our marks. Taking a top under the free atom's energy plus 0.3 eV as passable, it gave 4 of 5 reported outcomes (3 of them inferred with DFT's help), but not the only one that was blocked, Au at bilayer silica. For K on graphene it gave a binding 46% (0.46 eV) stronger, and a height just over 7% lower, than those on graphite, against marks of 25% and 7%. It met our marks on 6 bond lengths in graphene's holes (1.2% off on average; 4 are EXAFS fits of N-doped carbon powders) and on adatoms' sites and magnetism (5 of 6 right, but not Co's site). The search can miss a lower path or minimum. A second one, with other random starts and twice the effort, moved 5 of 58 random cases' barriers by over 0.1 eV: one down by 0.4 eV (53%), and four up by 8 to 14%. Another learned potential led DFT to a barrier over 0.1 eV lower in 2 of 27 (by 4 to 5%), and to such a deeper minimum in 1 of 28 (by 7% of its binding). Cells about twice as large moved 10 barriers by 0.05 eV on average (1.5% of their mean, but 45% of the smallest), and their binding energies by up to 7%, though the cases that depend most on the k-mesh weren't among them. In 4 cases VASP, on the same structures, differed by up to 0.02 eV in the barrier (at most 8%) and up to 0.13 eV in the binding energy (29% of that one)."], "members": [{"member": "monolayer 1H-MoSe₂", "r²SCAN+rVV10": 0.44, "HSE06+rVV10": 0.5, "rev-vdW-DF2": 0.5, "RPBE": -0.1}, {"member": "monolayer 1H-MoS₂", "r²SCAN+rVV10": 0.39, "HSE06+rVV10": 0.42, "rev-vdW-DF2": 0.46, "RPBE": -0.11}, {"member": "monolayer 1H-MoTe₂", "r²SCAN+rVV10": 0.53, "HSE06+rVV10": 0.61, "rev-vdW-DF2": 0.57, "RPBE": -0.06}, {"member": "monolayer 1H-TaS₂", "note": "In rev-vdW-DF2 a minimum away from the opening lies 0.07 eV deeper.", "rev-vdW-DF2": 2.43, "r²SCAN+rVV10": 1.96, "RPBE": 1.6}, {"member": "monolayer 1H-WSe₂", "r²SCAN+rVV10": 0.39, "HSE06+rVV10": 0.45, "rev-vdW-DF2": 0.43, "RPBE": -0.12}, {"member": "monolayer 1H-WS₂", "r²SCAN+rVV10": 0.34, "HSE06+rVV10": 0.38, "rev-vdW-DF2": 0.39, "RPBE": -0.13}], "agreement": {"margin": 0.1, "all methods": {"on_each_member's_sign": {"agree": 1, "disagree": 3, "too_close_to_tell": 2}, "on_each_pair's_order": {"agree": 5, "disagree": 0, "too_close_to_tell": 10}}, "rev-vdW-DF2 against r²SCAN+rVV10": {"on_each_member's_sign": {"agree": 6, "disagree": 0}, "on_each_pair's_order": {"agree": 8, "disagree": 0, "too_close_to_tell": 7}, "mean_difference": 0.122, "mean_absolute_difference_as_percent_of_the_mean_size": 18.0, "mean_absolute_difference_in_changes_between_members_as_percent_of_their_mean_size": 26.3}, "RPBE against r²SCAN+rVV10": {"on_each_member's_sign": {"agree": 1, "disagree": 3, "too_close_to_tell": 2}, "on_each_pair's_order": {"agree": 5, "disagree": 0, "too_close_to_tell": 10}, "mean_difference": -0.495, "mean_absolute_difference_as_percent_of_the_mean_size": 73.3, "mean_absolute_difference_in_changes_between_members_as_percent_of_their_mean_size": 16.0}, "HSE06+rVV10 against r²SCAN+rVV10": {"on_each_member's_sign": {"agree": 5, "disagree": 0}, "on_each_pair's_order": {"agree": 3, "disagree": 0, "too_close_to_tell": 7}, "mean_difference": 0.054, "mean_absolute_difference_as_percent_of_the_mean_size": 12.9, "mean_absolute_difference_in_changes_between_members_as_percent_of_their_mean_size": null}}}]}